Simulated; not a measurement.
{"formula": "RbAlAs2O7", "space_group": "P-1", "property": "large polarons", "method": {"name": "r²SCAN, by Fröhlich's model and Feynman's solution of it, from the band masses, the Born charges and the vibrations at Γ", "program": "dft", "known_error": "In our tests on six simple semiconductors and halides, the electrons' coupling lay within 20% of the value that follows from measurements in five (listed by Devreese, arXiv:cond-mat/0004497) and was half of it in CuCl (whose measured phonon we took from memory), and holes, edges of d or f bands and compounds of Pb, Bi or Po weren't tested."}, "notes": ["Spin–orbit coupling is left out. Where an edge is made of the levels of As, other than s levels, it can change that carrier's mass severalfold, and the other values change with the mass.", "Masses are in electron masses, at the polar phonons' energy from each band edge, and α is the Fröhlich coupling. The model leaves out short-range forces, which can trap a carrier whatever its α.", "Here k is in the reciprocal vectors of the cell that is given.", "The remaining notes are on the crystal's structure and ground state.", "The gap in r²SCAN is typically 20 to 30% too narrow, by our tests."], "caution": "Some of these results are doubtful; see the notes after them.", "values": {"electron_frohlich_coupling": null, "electron_polaron_binding_meV": null, "electron_polaron_mass_m_e": null, "hole_frohlich_coupling": null, "hole_polaron_binding_meV": null, "hole_polaron_mass_m_e": null, "mean_longitudinal_polar_phonon_meV": null}, "structure": {"cell": {"a": 6.264, "b": 6.351, "c": 8.261, "alpha": 96.6, "beta": 103.98, "gamma": 102.7}, "sites": [["Rb", "1a", 0, 0, 0], ["Rb", "1b", 0, 0, 0.5], ["Al", "2i", 0.3762, 0.6859, 0.2288], ["As", "2i", 0.1766, 0.472, 0.8139], ["As", "2i", 0.4919, 0.2427, 0.3364], ["O", "2i", 0.0909, 0.677, 0.2712], ["O", "2i", 0.2258, 0.6457, 0.9922], ["O", "2i", 0.2238, 0.6381, 0.66], ["O", "2i", 0.3272, 0.3791, 0.2231], ["O", "2i", 0.3356, 0.2925, 0.8141], ["O", "2i", 0.4221, 0.9896, 0.2283], ["O", "2i", 0.4705, 0.2538, 0.5333]], "relaxed_in": "r²SCAN", "starting_structure": "a measured one from the Crystallography Open Database"}, "ground_state": {"method": "r²SCAN", "program": "dft", "energy_above_hull_meV_per_atom": 0, "magnetic_order": "none"}, "notes_on_the_results": {"notes": ["A polar vibration is so soft that the coupling depends on small errors in the forces. The lowest polar one lies at 33 cm⁻¹, and its kinetic energy is 84% Rb. Adding (2.5 meV)² to the square of each vibration's energy changes the coupling by more than our limit of 8%.", "ε∞ is 2.79 and ε₀ is 7.99, and 1/ε∞ − 1/ε₀, as a mean over directions, is 0.229. The longitudinal polar modes that screen most lie between 7 and 120 meV. One mean stands for them only roughly. Of all this, only ε∞ counts as a value.", "Electrons, at Γ: the conductivity mass is 0.49, and α uses ⟨√m⟩² = 0.49. Summed over the polar modes, α is 3.11, and with a mean phonon of 47 meV the length √(ħ/2mω) is 12.9 Å. The polaron is bound by 151 meV, and its mass is 0.95. None of these numbers for the electrons counts as a value, since they rest on that soft vibration.", "Holes, at the zone-boundary point k = (0, 0, 0.5): the conductivity mass is 5.5, and α uses ⟨√m⟩² = 6.6. Summed over the polar modes, α is 11.32, and with a mean phonon of 47 meV the length √(ħ/2mω) is 3.5 Å. The polaron is bound by 769 meV, and its mass is 2600. With the band's anisotropy, the coupling is taken to add to the polaron's mass as α = 13.40 would in a round band. By direction and band, the masses run from about 3.2 to 23 or more, so one mass stands for them only roughly. The polaron's binding and mass are unsure, since so strongly coupled a carrier may well trap itself and hop, which a large polaron's model doesn't describe. None of these numbers for the holes counts as a value, since they rest on that soft vibration."]}, "run_times": {"this_property": ["r²SCAN DFPT Γ-point phonons, permittivity and Born charges with their ground state (22 atoms, 40 k-points, further k-points of its own for the field's response): 58 s on 16 vCPUs (AMD EPYC).", "r²SCAN single point with band energies, 2 runs (22 atoms, 40 k-points, bands at 189 k-points): 21 to 25 s each on 16 vCPUs (AMD EPYC).", "Together these used 28 vCPU-minutes."]}}